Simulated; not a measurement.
{"material": "HfO2 with Zr on 25% of the cation sites, with the dopants filling adjacent cation planes in turn, normal to the polar phase's a axis, stress-free", "series": ["HfO2 with 8 Zr on cation sites, in a cell of 32 formula units, stress-free: the dopants' arrangement changes", "HfO2 with n Zr on cation sites, in a cell of 32 formula units, with the dopants filling adjacent cation planes in turn, normal to the polar phase's a axis, stress-free: the number n changes"], "method": "Plane-wave PAW DFT in our DFT code, with static nuclei, in a neutral periodic cell of 32 formula units, Hf24Zr8O64. Structures were searched with the learned potential PET-MAD, which also proposed the steps, and relaxed on r²SCAN+rVV10's forces at the k-point (¼, ¼, ¼). Values in r²SCAN, PBEsol and LDA are each relaxed again in that functional, on its own lattice, and HSE06's are single points on the r²SCAN+rVV10 structures. Energies, gaps and charges are taken on four k-points that include Γ, after a search for lower electronic states, which also tries spin in the main method, and in the others if the gap is narrow. A gap is between the last filled and the first empty level there, a defect's included. The smooth cutoff is centred at 570 eV, or 510 eV in HSE06. The cell's edges are free and its angles held, but for the monoclinic phase's own. The polar phase's long axis is a, its polar and spacer layers alternate along b, and its polar axis is c. Space groups are those of the pure oxides. Each phase was tested for a plateau by relaxing its atoms further, towards 0.001 eV/Å, and then its cell if they moved, and any fall of over 0.5 meV per formula unit was kept. Coordinations are Hoppe's effective ones, with their weighted bond lengths. The search for the tetragonal phase leans against forms in which Hf and Zr lose their eighth bond, and of two searches for a sevenfold phase, one that keeps it whole is preferred to one that half collapses. Two cells' levels are lined up by the mean electrostatic potential at their O atoms. There is no vibrational, surface or interface energy.", "known_errors": ["The checks against measurements give mean differences, for r²SCAN+rVV10 unless another method is named. Our marks were set beforehand. A value's is in brackets, and changes between compositions or stresses have to be within 50% of their size, with 80% going the right way.", "The polar phase's lattice constants, against measured ones of HfO2 with Ce, Y or Zr and of ZrO2: 0.6% off on 16 values (mark 1%). This met our marks.", "The HSE06 gap, against a film of Hf0.5Zr0.5O2: 6% too high on 1 value (mark 10%). This met our marks.", "The tetragonal phase's energy over the monoclinic's at 0 K, against the heats of that change in hot HfO2 and ZrO2: 28% too high on 2 values (mark 30%); the change is 98% off. This missed our marks.", "Whether the dopants with which one lab found a high remanent polarisation (Y, La, Sr, Ba, Nd, Sm and Er) favour polar over monoclinic HfO2, at 6.25%, more than those with a low one (Al, Ga, In, Mg, Co and Ni): 42 of 42 pairs go the right way. This met our marks. The order within either group wasn't tested.", "Which way HfO2's phases move with more Y, Sr, Ba, Mg or Ce, against experiment: 5 of 6 go the right way. This met our marks. The wrong one is Mg's.", "Other dopants weren't checked, nor the effects of vacancies or strain.", "VASP's r²SCAN+rVV10 differs by 6% on 23 energies (of 36 meV per formula unit on average).", "In undoped crystals, on 33 energies (of 47 meV per formula unit on average), the differences from the RPA are 6% for r²SCAN+rVV10, 33% for r²SCAN, 13% for PBEsol, 35% for LDA and 50% for HSE06.", "A doped cell's stress-free phases are searched twice, the second time harder. So a lower form may remain.", "Another quasi-random arrangement of the dopants changed 84 energies between phases by 24% on average, and 28 meV per formula unit at most."], "energy_over_the_polar_phase_meV_per_formula_unit": {"monoclinic (P2₁/c)": {"r²SCAN+rVV10": -41.5, "r²SCAN": -58.7, "PBEsol": -58.5, "LDA": -46.8, "HSE06": -67.4, "methods_agree_on_the_sign": "yes"}, "antipolar orthorhombic (Pbca)": {"r²SCAN+rVV10": -18.4, "r²SCAN": -14.6, "PBEsol": -15.4, "LDA": -17.3, "HSE06": -11.9, "methods_agree_on_the_sign": "yes"}, "tetragonal (P4₂/nmc)": {"r²SCAN+rVV10": 67.9, "r²SCAN": 69.9, "PBEsol": 63.1, "LDA": 54.1, "HSE06": 65.5, "methods_agree_on_the_sign": "yes"}, "non-polar orthorhombic (Pbcn)": {"r²SCAN+rVV10": 78.0, "r²SCAN": 34.1, "PBEsol": 74.6, "LDA": 134.4, "HSE06": 7.3, "methods_agree_on_the_sign": "yes"}}, "lowest_of_these": {"r²SCAN+rVV10": "monoclinic", "r²SCAN": "monoclinic", "PBEsol": "monoclinic", "LDA": "monoclinic", "HSE06": "monoclinic"}, "changes": {"from": "HfO2 with Zr on 25% of the cation sites, stress-free", "the polar phase's own energy, in meV per formula unit": {"r²SCAN+rVV10": 0.0, "r²SCAN": 0.0, "PBEsol": 0.0, "LDA": 0.0, "HSE06": 0.1, "methods_agree_on_the_sign": "too close to tell"}, "the monoclinic (P2₁/c) phase's energy over the polar phase's, in meV per formula unit": {"r²SCAN+rVV10": -0.1, "r²SCAN": 0.0, "PBEsol": 0.0, "LDA": 0.0, "HSE06": 0.1, "methods_agree_on_the_sign": "too close to tell"}, "the antipolar orthorhombic (Pbca) phase's energy over the polar phase's, in meV per formula unit": {"r²SCAN+rVV10": -0.1, "r²SCAN": -0.1, "PBEsol": -0.1, "LDA": -0.1, "HSE06": 0.0, "methods_agree_on_the_sign": "too close to tell"}, "the tetragonal (P4₂/nmc) phase's energy over the polar phase's, in meV per formula unit": {"r²SCAN+rVV10": 0.4, "r²SCAN": 0.4, "PBEsol": 0.2, "LDA": 0.4, "HSE06": -0.1, "methods_agree_on_the_sign": "too close to tell"}, "the non-polar orthorhombic (Pbcn) phase's energy over the polar phase's, in meV per formula unit": {"r²SCAN+rVV10": 0.5, "r²SCAN": 0.3, "PBEsol": 0.3, "LDA": 0.4, "HSE06": -0.1, "methods_agree_on_the_sign": "too close to tell"}, "the polar phase's gap, in eV": {"r²SCAN+rVV10": 0.02, "r²SCAN": 0.01, "PBEsol": 0.02, "LDA": 0.02, "HSE06": 0.02, "methods_agree_on_the_sign": "too close to tell"}, "the polar phase's last filled and first empty levels, in eV": {"HSE06": [0.0, 0.02]}}, "phases": {"polar orthorhombic (Pca2₁)": {"search": "PET-MAD relaxed 3 starts, of which 3 kept this phase, and r²SCAN+rVV10 refined 2.", "r²SCAN+rVV10": {"a_b_c_A": [5.241, 5.029, 5.053], "volume_per_cation_site_A3": 33.29, "by_element": {"Zr": {"coordination": 6.8, "bond_A": 2.145, "bader_charge_e": 2.69}, "Hf": {"coordination": 6.8, "bond_A": 2.133, "bader_charge_e": 2.73}, "O": {"coordination": 3.4, "bond_A": 2.134, "bader_charge_e": -1.36}}, "mean_anion_shifts_from_fluorite_A": {"tetragonal_along_a": 0.353, "polar_along_c": 0.287, "antipolar_along_c": 0.285}, "rms_shift_from_the_pure_phase_A": 0.03}, "r²SCAN": {"a_b_c_A": [5.257, 5.04, 5.068]}, "PBEsol": {"a_b_c_A": [5.235, 5.026, 5.048]}, "LDA": {"a_b_c_A": [5.19, 4.987, 5.005]}, "gap_eV": {"r²SCAN+rVV10": 4.69, "r²SCAN": 4.68, "PBEsol": 4.14, "LDA": 4.16, "HSE06": 5.84}}, "monoclinic (P2₁/c)": {"search": "PET-MAD relaxed 3 starts, of which 3 kept this phase, and r²SCAN+rVV10 refined 2.", "r²SCAN+rVV10": {"a_b_c_A": [5.267, 5.099, 5.196], "angles_deg": [90.0, 90.0, 99.2], "volume_per_cation_site_A3": 34.44, "by_element": {"Zr": {"coordination": 6.7, "bond_A": 2.139, "bader_charge_e": 2.69}, "Hf": {"coordination": 6.7, "bond_A": 2.127, "bader_charge_e": 2.72}, "O": {"coordination": 3.4, "bond_A": 2.131, "bader_charge_e": -1.36}}}, "r²SCAN": {"a_b_c_A": [5.303, 5.123, 5.193], "angles_deg": [90.0, 90.0, 99.4]}, "PBEsol": {"a_b_c_A": [5.28, 5.106, 5.183], "angles_deg": [90.0, 90.0, 99.6]}, "LDA": {"a_b_c_A": [5.22, 5.057, 5.152], "angles_deg": [90.0, 90.0, 99.5]}, "gap_eV": {"r²SCAN+rVV10": 4.32, "r²SCAN": 4.3, "PBEsol": 3.74, "LDA": 3.75, "HSE06": 5.43}, "last_filled_and_first_empty_levels'_shifts_from_the_polar_phase_eV": {"HSE06": [0.04, -0.38]}}, "antipolar orthorhombic (Pbca)": {"search": "PET-MAD relaxed 3 starts, of which 3 kept this phase, and r²SCAN+rVV10 refined 2.", "r²SCAN+rVV10": {"a_b_c_A": [5.23, 5.001, 5.056], "volume_per_cation_site_A3": 33.06, "by_element": {"Zr": {"coordination": 6.8, "bond_A": 2.148, "bader_charge_e": 2.69}, "Hf": {"coordination": 6.9, "bond_A": 2.135, "bader_charge_e": 2.73}, "O": {"coordination": 3.5, "bond_A": 2.136, "bader_charge_e": -1.36}}}, "r²SCAN": {"a_b_c_A": [5.24, 5.015, 5.071]}, "PBEsol": {"a_b_c_A": [5.226, 4.998, 5.052]}, "LDA": {"a_b_c_A": [5.186, 4.958, 5.008]}, "gap_eV": {"r²SCAN+rVV10": 4.64, "r²SCAN": 4.62, "PBEsol": 4.06, "LDA": 4.09, "HSE06": 5.79}, "last_filled_and_first_empty_levels'_shifts_from_the_polar_phase_eV": {"HSE06": [-0.12, -0.17]}}, "tetragonal (P4₂/nmc)": {"search": "PET-MAD relaxed 3 starts, of which 3 kept this phase, and r²SCAN+rVV10 refined 2.", "r²SCAN+rVV10": {"a_b_c_A": [5.184, 5.055, 5.055], "volume_per_cation_site_A3": 33.11, "by_element": {"Zr": {"coordination": 6.6, "bond_A": 2.149, "bader_charge_e": 2.7}, "Hf": {"coordination": 6.6, "bond_A": 2.141, "bader_charge_e": 2.74}, "O": {"coordination": 3.3, "bond_A": 2.143, "bader_charge_e": -1.36}}, "rms_shift_from_the_pure_phase_A": 0.01, "share_of_Hf_and_Zr_with_eight_bonds_of_those_that_vacancies_allow": 1}, "r²SCAN": {"a_b_c_A": [5.207, 5.066, 5.066]}, "PBEsol": {"a_b_c_A": [5.171, 5.051, 5.051]}, "LDA": {"a_b_c_A": [5.104, 5.01, 5.01]}, "gap_eV": {"r²SCAN+rVV10": 4.93, "r²SCAN": 4.94, "PBEsol": 4.32, "LDA": 4.25, "HSE06": 6.07}, "last_filled_and_first_empty_levels'_shifts_from_the_polar_phase_eV": {"HSE06": [-0.18, 0.05]}}, "non-polar orthorhombic (Pbcn)": {"search": "PET-MAD relaxed 3 starts, of which 3 kept this phase, and r²SCAN+rVV10 refined 2.", "r²SCAN+rVV10": {"a_b_c_A": [5.709, 4.923, 5.207], "volume_per_cation_site_A3": 36.59, "by_element": {"Zr": {"coordination": 5.8, "bond_A": 2.093, "bader_charge_e": 2.71}, "Hf": {"coordination": 5.9, "bond_A": 2.082, "bader_charge_e": 2.74}, "O": {"coordination": 2.9, "bond_A": 2.085, "bader_charge_e": -1.37}}}, "r²SCAN": {"a_b_c_A": [5.739, 4.924, 5.226]}, "PBEsol": {"a_b_c_A": [5.709, 4.924, 5.2]}, "LDA": {"a_b_c_A": [5.632, 4.906, 5.146]}, "gap_eV": {"r²SCAN+rVV10": 5.15, "r²SCAN": 5.09, "PBEsol": 4.57, "LDA": 4.68, "HSE06": 6.29}, "last_filled_and_first_empty_levels'_shifts_from_the_polar_phase_eV": {"HSE06": [-0.41, 0.04]}}}, "r²SCAN+rVV10_structure_of_the_polar_phase": {"cell_A": [[10.482, 0.0, 0.0], [0.0, 10.058, 0.0], [0.0, 0.0, 10.106]], "fractional_positions": {"Zr": "0.0158 0.0085 0.9996; 0.0158 0.0085 0.4996; 0.9842 0.2415 0.2496; 0.9842 0.2415 0.7496; 0.0158 0.5085 0.9996; 0.0158 0.5085 0.4996; 0.9842 0.7415 0.2496; 0.9842 0.7415 0.7496", "Hf": "0.2346 0.0089 0.2503; 0.2346 0.0089 0.7503; 0.2670 0.2410 0.0000; 0.2670 0.2410 0.5000; 0.2346 0.5089 0.2503; 0.2346 0.5089 0.7503; 0.2670 0.7410 0.0000; 0.2670 0.7410 0.5000; 0.5162 0.0085 0.0001; 0.5162 0.0085 0.5001; 0.4838 0.2415 0.2501; 0.4838 0.2415 0.7501; 0.5162 0.5085 0.0001; 0.5162 0.5085 0.5001; 0.4838 0.7415 0.2501; 0.4838 0.7415 0.7501; 0.7330 0.0090 0.2500; 0.7330 0.0090 0.7500; 0.7654 0.2411 0.0003; 0.7654 0.2411 0.5003; 0.7330 0.5090 0.2500; 0.7330 0.5090 0.7500; 0.7654 0.7411 0.0003; 0.7654 0.7411 0.5003", "O": "0.1345 0.1451 0.1251; 0.1183 0.1446 0.3753; 0.1345 0.1451 0.6251; 0.1183 0.1446 0.8753; 0.0661 0.4124 0.1831; 0.1848 0.4097 0.4309; 0.0661 0.4124 0.6831; 0.1848 0.4097 0.9309; 0.1345 0.6451 0.1251; 0.1183 0.6446 0.3753; 0.1345 0.6451 0.6251; 0.1183 0.6446 0.8753; 0.0661 0.9124 0.1831; 0.1848 0.9097 0.4309; 0.0661 0.9124 0.6831; 0.1848 0.9097 0.9309; 0.3836 0.1051 0.1253; 0.3674 0.1048 0.3753; 0.3836 0.1051 0.6253; 0.3674 0.1048 0.8753; 0.3162 0.3393 0.1812; 0.4343 0.3392 0.4311; 0.3162 0.3393 0.6812; 0.4343 0.3392 0.9311; 0.3836 0.6051 0.1253; 0.3674 0.6048 0.3753; 0.3836 0.6051 0.6253; 0.3674 0.6048 0.8753; 0.3162 0.8393 0.1812; 0.4343 0.8392 0.4311; 0.3162 0.8393 0.6812; 0.4343 0.8392 0.9311; 0.6326 0.1452 0.1253; 0.6164 0.1449 0.3753; 0.6326 0.1452 0.6253; 0.6164 0.1449 0.8753; 0.5656 0.4108 0.1811; 0.6838 0.4107 0.4311; 0.5656 0.4108 0.6811; 0.6838 0.4107 0.9311; 0.6326 0.6452 0.1253; 0.6164 0.6449 0.3753; 0.6326 0.6452 0.6253; 0.6164 0.6449 0.8753; 0.5656 0.9108 0.1811; 0.6838 0.9107 0.4311; 0.5656 0.9108 0.6811; 0.6838 0.9107 0.9311; 0.8817 0.1055 0.1252; 0.8655 0.1049 0.3751; 0.8817 0.1055 0.6252; 0.8655 0.1049 0.8751; 0.8152 0.3403 0.1810; 0.9338 0.3376 0.4332; 0.8152 0.3403 0.6810; 0.9338 0.3376 0.9332; 0.8817 0.6055 0.1252; 0.8655 0.6049 0.3751; 0.8817 0.6055 0.6252; 0.8655 0.6049 0.8751; 0.8152 0.8403 0.1810; 0.9338 0.8376 0.4332; 0.8152 0.8403 0.6810; 0.9338 0.8376 0.9332"}}, "run_times": ["one phase's search with PET-MAD, and its r²SCAN+rVV10 relaxations in our DFT code, 10 runs (96 atoms): 74 to 156 s each on 8 vCPUs (AMD EPYC, Intel Xeon).", "tighter r²SCAN+rVV10 relaxations of the phases in our DFT code, 5 runs (96 atoms): 70 to 144 s each on 8 vCPUs (AMD EPYC, Intel Xeon).", "r²SCAN+rVV10 single points in our DFT code, with a search for lower electronic states and Bader charges (96 atoms): 2,108 s on 8 vCPUs (Intel Xeon).", "the phases, bands and saddle relaxed again in r²SCAN, in our DFT code, with steps from PET-MAD (96 atoms): 1,878 s on 8 vCPUs (AMD EPYC).", "tighter r²SCAN relaxations of the phases in our DFT code (96 atoms): 618 s on 8 vCPUs (AMD EPYC).", "r²SCAN single points in our DFT code, with a search for lower electronic states (96 atoms): 1,245 s on 8 vCPUs (Intel Xeon).", "the phases, bands and saddle relaxed again in PBEsol, in our DFT code, with steps from PET-MAD (96 atoms): 2,891 s on 8 vCPUs (Intel Xeon).", "tighter PBEsol relaxations of the phases in our DFT code (96 atoms): 247 s on 8 vCPUs (Intel Xeon).", "PBEsol single points in our DFT code, with a search for lower electronic states (96 atoms): 298 s on 8 vCPUs (Intel Xeon).", "the phases, bands and saddle relaxed again in LDA, in our DFT code, with steps from PET-MAD (96 atoms): 1,478 s on 8 vCPUs (Intel Xeon).", "tighter LDA relaxations of the phases in our DFT code (96 atoms): 198 s on 8 vCPUs (Intel Xeon).", "LDA single points in our DFT code, with a search for lower electronic states (96 atoms): 175 s on 8 vCPUs (AMD EPYC).", "HSE06 single points in our DFT code, with a search for lower electronic states, 2 runs (96 atoms): 74 to 86 s each on one H100.", "r²SCAN+rVV10 single points in our DFT code, with a search for lower electronic states (96 atoms): 133 s on 8 vCPUs (AMD EPYC)."]}